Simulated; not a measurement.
{"formula": "Ag6GeO4(SO4)", "space_group": "I4_1/amd", "property": "Seebeck coefficient against doping and temperature", "of": {"carriers": "holes"}, "method": {"name": "Boltzmann equation at a constant relaxation time, on r²SCAN's bands with spin–orbit coupling", "program": "The DFT code and BoltzTraP2 26.3.1", "known_error": "In our tests on six undoped semimetals at 300 K, it had the wrong sign in four, and missed the measured coefficients by 9 to 177 μV/K. In later tests with the DFT code on ScAs and WSi₂, whose bands overlap by over 1 eV, it had the right signs, and missed their small coefficients by up to 7 μV/K. In our tests on 18 doped crystals with gaps under 1 eV in r²SCAN, it missed 76 measured coefficients by 24 μV/K in the median, and nine in ten by under 100."}, "notes": ["BoltzTraP2 interpolated the bands from 41 k-points that symmetry leaves distinct, and misses further points near the edges by about 3 meV.", "The undoped values hang on the gap, and the coefficient above all on the assumption that electrons and holes have the same relaxation time.", "Each mass is that of one parabolic band with as many holes and the same conductivity or Seebeck coefficient. Those are of the holes alone, and count the undoped crystal's own among them.", "The values without an axis are for grains of all orientations side by side.", "While one sign of carrier conducts, the coefficient depends on how the relaxation time changes with energy, and not on its length. The second set of values has scattering in proportion to the density of states, which in doped crystals missed measurements by more, nearly always falling short, and sometimes had the wrong sign.", "Doping only moves the Fermi level in the static crystal's bands, which is crude at 10²¹ per cm³. Phonon drag and polarons are left out, and whether the crystal can be so doped or so heated isn't calculated.", "The remaining notes are on the crystal's structure and ground state.", "r²SCAN puts Cu's and Ag's filled d levels too high, so such a compound's gap is typically 0.8 to 1.5 eV too narrow, and can close."], "caution": "Some of these results are doubtful; see the notes after them.", "values": {"net_doping_per_cm3": [1e+18, 1e+19, 1e+20, 1e+21], "seebeck_coefficient_microvolt_per_K": {"300 K": [-42, -10, 125, 34], "600 K": [-56, -47, 46, 62], "900 K": [-79, -75, -35, 74]}, "seebeck_coefficient_with_scattering_by_density_of_states_microvolt_per_K": {"300 K": [-109, -102, 24, -7], "600 K": [-104, -104, -84, -6], "900 K": [-104, -105, -106, -42]}, "seebeck_coefficient_by_axis_microvolt_per_K": {"a": {"300 K": [-9, 25, 133, 35], "600 K": [-26, -16, 75, 62], "900 K": [-51, -46, -2, 75]}, "c": {"300 K": [-105, -83, 101, 29], "600 K": [-109, -104, -27, 65], "900 K": [-126, -124, -98, 71]}}, "conductivity_over_relaxation_time_1e18_per_ohm_m_s": {"300 K": [1.2, 1.2, 2.0, 13], "600 K": [3.2, 3.1, 3.1, 11], "900 K": [5.7, 5.6, 5.1, 8.7]}, "conductivity_over_relaxation_time_by_axis_1e18_per_ohm_m_s": {"a": {"300 K": [1.2, 1.2, 2.4, 15], "600 K": [3.1, 3.0, 3.3, 12], "900 K": [5.3, 5.3, 5.1, 10]}, "c": {"300 K": [1.3, 1.1, 1.4, 7.8], "600 K": [3.5, 3.3, 2.7, 6.9], "900 K": [6.3, 6.2, 5.2, 6.2]}}, "undoped_seebeck_coefficient_microvolt_per_K": {"300 K": -46, "600 K": -57, "900 K": -79}, "undoped_seebeck_coefficient_with_scattering_by_density_of_states_microvolt_per_K": {"300 K": -110, "600 K": -104, "900 K": -104}, "undoped_seebeck_coefficient_by_axis_microvolt_per_K": {"a": {"300 K": -12, "600 K": -27, "900 K": -51}, "c": {"300 K": -107, "600 K": -109, "900 K": -126}}, "undoped_conductivity_over_relaxation_time_1e18_per_ohm_m_s": {"300 K": 1.2, "600 K": 3.2, "900 K": 5.7}, "undoped_conductivity_over_relaxation_time_by_axis_1e18_per_ohm_m_s": {"a": {"300 K": 1.2, "600 K": 3.1, "900 K": 5.3}, "c": {"300 K": 1.3, "600 K": 3.5, "900 K": 6.3}}, "undoped_carriers_of_each_sign_per_cm3": {"300 K": 2e+19, "600 K": 5.7e+19, "900 K": 1.1e+20}, "fermi_level_below_the_valence_band_top_eV": {"300 K": [-0.02, -0.01, 0.04, 0.21], "600 K": [-0.04, -0.04, 0.0, 0.18], "900 K": [-0.07, -0.07, -0.03, 0.14]}, "conductivity_mass_in_electron_masses": {"300 K": [1.5, 1.5, 1.5, 2.2], "600 K": [1.8, 1.8, 1.8, 2.7], "900 K": [2.4, 2.4, 2.5, 3.4]}, "seebeck_mass_in_electron_masses": {"300 K": [1.5, 1.5, 1.5, 1.1], "600 K": [1.4, 1.4, 1.4, 1.1], "900 K": [1.3, 1.3, 1.3, 1.2]}, "highest_power_factor_over_relaxation_time_1e10_W_per_m_K2_s": {"300 K": 4.2, "600 K": 6.3, "900 K": 4.8}, "doping_at_that_power_factor_per_cm3": {"300 K": 2e+20, "600 K": 5e+20, "900 K": 9e+20}, "seebeck_coefficient_at_that_power_factor_microvolt_per_K": {"300 K": 106, "600 K": 98, "900 K": 76}, "with_a_coefficient_of_at_least_100_microvolt_per_K": {"highest_power_factor_over_relaxation_time_1e10_W_per_m_K2_s": {"600 K": 6.3}, "doping_at_that_power_factor_per_cm3": {"600 K": 4e+20}, "seebeck_coefficient_at_that_power_factor_microvolt_per_K": {"600 K": 100}}, "gap_of_these_bands_eV": 0.01}, "structure": {"origin_choice": 2, "cell": {"a": 6.981, "c": 18.301}, "sites": [["Ag", "8e", 0, 0.25, 0.1077], ["Ag", "16f", 0.2098, 0, 0], ["Ge", "4a", 0, 0.75, 0.125], ["S", "4b", 0, 0.25, 0.375], ["O", "16h", 0, 0.0412, 0.8209], ["O", "16h", 0, 0.0758, 0.4217]], "relaxed_in": "r²SCAN", "starting_structure": "a measured one from the Crystallography Open Database"}, "ground_state": {"method": "r²SCAN", "program": "dft", "energy_above_hull_meV_per_atom": 0, "magnetic_order": "none"}, "notes_on_the_results": {"notes": ["The undoped crystal's own electrons and holes change the coefficient by 10 μV/K or more up to 10²⁰ per cm³ at 300 K, up to 10²⁰ at 600 K and up to 10²¹ at 900 K, and the second set's often at heavier doping and lower temperature too. Those values, of which some even have their sign reversed, hang on the gap, and on giving electrons and holes the same relaxation time. r²SCAN usually makes a gap too narrow. HSE06 gives these bands a gap of 0.78 eV.", "The bands have next to no gap or overlap, against a gap or overlap of under 0.05 eV without spin–orbit coupling. A narrow gap or an overlap can change much with the method, and these results with it.", "Within 0.3 eV of their top, the valence bands have maxima at Γ (one valley).", "If the real crystal has a gap, even HSE06 may leave it too narrow or closed, since the structure was relaxed without one, which can move the bonds that set it.", "The highest power factor is sought among the dopings of 10¹⁷ to 10²¹ per cm³ that give the coefficient the carriers' own sign, and leave the Fermi level within 0.5 eV of the gap. At 600 and 900 K its coefficient is under 100 μV/K in size, so the carriers' own conduction of heat would leave a poor thermoelectric."]}, "run_times": {"this_property": ["r²SCAN+SOC single point with band energies, 2 runs (32 atoms, 147 k-points): 62 s (bands at 18 k-points) and 1.7 min (bands at 47 k-points) on 16 vCPUs (AMD EPYC).", "BoltzTraP2, band interpolation and Boltzmann transport (32 atoms, 9 bands, 41 irreducible k-points): 4 s on 4 vCPUs (AMD EPYC).", "BoltzTraP2, band interpolation and search for valleys (32 atoms, 9 bands, 41 irreducible k-points): 2 s on 4 vCPUs (AMD EPYC).", "Together these used 45 vCPU-minutes."]}}